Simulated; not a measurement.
{"subject": "A step of wet etching: the Ga–N bond of Ga(OH)F(H₂O)–NHGa(OH)₂(H₂O), attacked in water by F⁻, with 3 further water molecules", "context": "The cluster is a free molecule that stands for one site of GaN, with no lattice to hold it. A metal starts with at most four neighbours here, fewer than it has in many solids, and so may react far more easily than its film. Its levels include its uptake of water, which is taken to be fast, so they aren't like for like with a nonmetal's. It can take up only the case's own few waters, which it shares with any second metal, so it may still have too few. The etchant is met in ammonium fluoride and buffered HF. Clusters and etchants are crossed systematically, so this needn't be a workable etch, and one step's rate isn't a film's etch rate.", "cluster_smiles": "[OH][Ga]([OH])(<-[OH2])[NH:2][Ga:1]([OH])(<-[OH2])[F]", "etchant_smiles": "[F-:3]", "numbered_atoms": "1 is the centre, 2 leaves it, and 3 or an atom like it attacks. Protons on N, O, S and halogens are free to move, so the names are of the starting forms.", "total_charge": -1, "method": {"search": "A learned potential (OrbMol-v2), with a correction for the solvent that we fitted to DFT, searched at random for the complexes, intermediates and saddles, with protons passing directly or by way of the other molecules. It kept only paths on which the named etchant breaks the named bond, though a water may bind the centre too, and which leave the cluster's other bonds whole. So an attack by another of the molecules, on another bond or on a capping group may be faster. It also left out structures with a further bridge to a metal, which can be much lower. Most of that search ran on a quicker network that we taught to copy the potential, which then refined the lowest. A second search tried more of the waters on each metal, and other ways of sharing them and their protons, at the minima and saddles of the likelier paths, and a third did so again at those that then seemed to decide the barrier. DFT converged those that seemed clearly lower, and ωB97M-V chose among them. B3LYP-D4 binds each of a metal's ligands about 10 kJ/mol more weakly than ωB97M-V. That, and its liking for H₃O⁺, were then allowed for in choosing those forms, the paths and the side wells. All structures are closed shells, so no path by way of radicals, or of the solid's own electrons and holes, was searched.", "structures_and_vibrations": "B3LYP-D4 in PySCF, in a C-PCM continuum of water with SMD's radii (but at least 2 Å for metals), then converged the lowest candidates, followed each saddle downhill to both its ends by relaxations in short steps, and gave the vibrations, by differences of its forces. Its basis is def2-SVP on H to F, and def2-TZVP on heavier atoms without the main groups' f functions, with diffuse functions on N, chalcogens and halogens. Every structure, vibration and energy here is from DFT or beyond. ", "energies": "Final energies are single points by PySCF, in the def2-TZVPD basis with density fitting, in SMD's continuum of water at 25 °C, with SMD18's radii for Br and I and at least 2 Å for each metal. Elements past Kr have def2's scalar-relativistic core potentials, and there is no other relativity, no spin–orbit coupling and no counterpoise correction. The second continuum is C-PCM, with 1.2 times the van der Waals radii (1.32 Å for H, and at least 2.4 Å for metals) and no surface tensions. The values in a vacuum are on the same structures. There most ions with two or more negative charges don't bind their last electrons, which only the basis holds in. CCSD(T) is a composite estimate of its basis limit in a vacuum, with ωB97M-V's solvation energy added: Hartree–Fock in quadruple zeta, MP2's correlation extrapolated from triple and quadruple zeta (both by PySCF), and Psi4's DLPNO-CCSD(T) less its local MP2 in triple zeta, with its normal cut-offs, but for a tight one on pairs and looser ones on triples. The bases are jun-cc-pV(n+d)Z for H, B to F and Al to Cl, cc-pwCVnZ for the d block, and aug-cc-pwCVnZ less its highest diffuse shell for the heavier p block, with core potentials from Cu on. The d block's outer cores and the heavier p block's d shells are correlated, and other cores are frozen. On 14 small reactions of ours, the local approximation was 0.014 eV (0.6% of their mean size) from canonical CCSD(T) on average, and at most 0.04 eV (3%), and bound every complex a little too weakly.", "charges_and_bond_orders": "Charges, Wiberg's bond orders (both in intrinsic atomic orbitals) and frontier levels are ωB97M-V's in SMD. Atoms are numbered by their lines in that point's own structure, and angles are in degrees.", "free_energies": "A free energy adds to each method's energy the zero-point and thermal terms of a rigid rotor and harmonic oscillator, with Grimme's free-rotor entropy for soft modes, at 1 mol/L. Each state is the lowest arrangement that was found for it, with no symmetry number or entropy of conformers, so values are for one bond. Changes of conformer and of hydrogen bonds, the moves of protons away from an intermediate's centre or within the reactants' and products' complexes, and a metal's uptake of water are all taken to be fast.", "barriers_and_rates": "The barrier is the largest rise in free energy along the path, from the separate reactants, their complex, or any intermediate that is reached before that rise's top. B3LYP-D4, with estimated thermal terms, judges which minima off the path are so reached. But where such a minimum seemed deep enough to raise the barrier, and its way in lay within about 30 kJ/mol of that top, ωB97M-V at 25 °C settles it for all methods. Every method's barrier is along the path that is lowest by ωB97M-V, which needn't be its own lowest. Rates are Eyring's, with no tunnelling or recrossing. The continuum is that of pure water at 25 °C at every temperature, which is a rough stand-in for a hot or concentrated bath, and its own entropy is counted in the energy. Bringing molecules together costs a gas's entropy here, so a barrier from the separate reactants probably grows too fast with temperature, by roughly 15 kJ/mol in 100 K, and these rates give no reliable activation energy."}, "known_errors": "These calculations missed their check against measurements, in every method. On 31 measured rates of molecules in water, ωB97M-V's barriers are 13 kJ/mol (17%) off on average, which is over a hundredfold in rate. It orders 49 of 53 clearly different pairs of molecules' rates rightly, but its differences are about as far off as the measured ones are large. Against 19 etch rates of Si, Ge and their compounds, each taken as one site's barrier, it's 27 kJ/mol (30%) off, and orders only 16 of 21 clear pairs rightly, so it doesn't predict selectivities. Its 22 activation energies are 30 kJ/mol (51%) too low on average. No molecule tested an oxidation, fluoride's attack on Si, or any bond of Si or Ge but Si–O, and nothing tested HfO₂, ZrO₂, a low-k film or any III–V compound but AlN. For metals, ωB97M-V's barriers are 15 kJ/mol (29%) too low on average for eight exchanges on dissolved Al and Ga. Against nine etch rates of metals' oxides they are 44 (54%) too low, and order only 8 of 14 clear pairs rightly. In our own tests, three new searches in place of the one, with an earlier and less thorough way of following them up, moved 102 barriers by 4 kJ/mol (6%) on average, 13 of them by over 10, and by at most 26. Converging and vibrating the structures again in a triple-zeta basis on every atom moved 21 smaller cases' barriers by 1.2 kJ/mol (1.4%) on average, and by at most 4. The forces leave out the grid's response. Adding it, on a finer grid, moved 34 structures' free energies by 0.3 kJ/mol on average (0.4% of a typical barrier), and by at most 3.", "separate_reactants": {"about": "The zero of every level is the cluster alone at 1 mol/L, and the etchant together with its waters at 1 mol/L, each in the continuum. The cluster's form has NH₂(Ga)(Ga) and OH(Ga) in place of the named form's NH(Ga)(Ga) and OH₂(Ga), since none was found that is clearly lower by ωB97M-V. Its metal has taken up no more water there, so the other levels include any that it then binds.", "cluster": {"centre": "Ga6", "centre's_charge": 1.42, "centre's_neighbours": [{"atoms": "Ga6–N5", "group": "NH₂(Ga), which leaves", "length_ang": 1.97, "bond_order": 0.52, "charge": -0.96, "hydrogen_bonds_accepted": 0}, {"atoms": "Ga6–O7", "group": "OH", "length_ang": 1.871, "bond_order": 0.59, "charge": -0.86, "hydrogen_bonds_accepted": 1, "angle_from_the_leaving_atom": 103}, {"atoms": "Ga6–O8", "group": "OH", "length_ang": 1.834, "bond_order": 0.71, "charge": -0.94, "hydrogen_bonds_accepted": 0, "angle_from_the_leaving_atom": 114}, {"atoms": "Ga6–F9", "group": "F", "length_ang": 1.825, "bond_order": 0.57, "charge": -0.64, "hydrogen_bonds_accepted": 0, "angle_from_the_leaving_atom": 108}], "highest_filled_eV": -10.938, "lowest_empty_eV": 0.304, "imaginary_modes_counted_as_real_per_cm": ["13i"]}, "etchant_with_its_waters": {"molecules": "F⁻ + 3 H₂O", "highest_filled_eV": -11.043, "imaginary_modes_counted_as_real_per_cm": ["44i"]}}, "mechanism": "binding first: the metal takes a new group, beside its waters or in place of one, and the bond breaks afterwards", "lowest_path_found": [{"point": "the reactants' complex", "molecules": "Ga₂H₈NO₅F + F⁻ + 3 H₂O", "free_energy_at_25_C_kJ_per_mol": {"ωB97M-V": 9.2, "PBE0-D3(BJ)": 3.1, "r²SCAN-D4": -4.4, "LC-ωPBE-D3(BJ)": 14.3, "ωB97M-V in C-PCM": 0.2}, "energy_without_thermal_terms_by_ωB97M-V_kJ_per_mol": -86.6, "centre": "Ga6", "centre's_charge": 1.39, "centre's_neighbours": [{"atoms": "Ga6–N5", "group": "NH₂(Ga), which leaves", "length_ang": 1.971, "bond_order": 0.51, "charge": -0.95, "hydrogen_bonds_accepted": 0}, {"atoms": "Ga6–O7", "group": "OH", "length_ang": 1.85, "bond_order": 0.65, "charge": -0.9, "hydrogen_bonds_accepted": 1, "angle_from_the_leaving_atom": 111}, {"atoms": "Ga6–O8", "group": "OH", "length_ang": 1.836, "bond_order": 0.68, "charge": -0.92, "hydrogen_bonds_accepted": 1, "angle_from_the_leaving_atom": 114}, {"atoms": "Ga6–F9", "group": "F", "length_ang": 1.84, "bond_order": 0.56, "charge": -0.65, "hydrogen_bonds_accepted": 0, "angle_from_the_leaving_atom": 103}]}, {"point": "saddle 1", "what": "Between the two ends of its descents, Ga6–F10 forms.", "unstable_mode_per_cm": "88i", "that_mode_mostly_changes": ["Ga6–F10"], "free_energy_at_25_C_kJ_per_mol": {"ωB97M-V": 19.7, "PBE0-D3(BJ)": 21.4, "r²SCAN-D4": 7.6, "LC-ωPBE-D3(BJ)": 30.1, "ωB97M-V in C-PCM": 12.8}, "energy_without_thermal_terms_by_ωB97M-V_kJ_per_mol": -75.7, "centre": "Ga6", "centre's_charge": 1.35, "centre's_neighbours": [{"atoms": "Ga6–N5", "group": "NH₂(Ga), which leaves", "length_ang": 1.972, "bond_order": 0.52, "charge": -0.94, "hydrogen_bonds_accepted": 0}, {"atoms": "Ga6–O7", "group": "OH", "length_ang": 1.846, "bond_order": 0.7, "charge": -0.94, "hydrogen_bonds_accepted": 0, "angle_from_the_leaving_atom": 105}, {"atoms": "Ga6–O8", "group": "OH", "length_ang": 1.855, "bond_order": 0.65, "charge": -0.89, "hydrogen_bonds_accepted": 1, "angle_from_the_leaving_atom": 130}, {"atoms": "Ga6–F9", "group": "F", "length_ang": 1.881, "bond_order": 0.48, "charge": -0.64, "hydrogen_bonds_accepted": 1, "angle_from_the_leaving_atom": 96}, {"atoms": "Ga6–F10", "group": "F", "length_ang": 2.617, "bond_order": 0.13, "charge": -0.67, "hydrogen_bonds_accepted": 2, "angle_from_the_leaving_atom": 78}]}, {"point": "intermediate 1", "what": "an intermediate with the bond whole, and a new group other than water on the metal", "molecules": "Ga₂H₆NO₄F₂⁻ + 4 H₂O", "free_energy_at_25_C_kJ_per_mol": {"ωB97M-V": -8.6, "PBE0-D3(BJ)": -9.6, "r²SCAN-D4": -16.8, "LC-ωPBE-D3(BJ)": 1.7, "ωB97M-V in C-PCM": -21.8}, "energy_without_thermal_terms_by_ωB97M-V_kJ_per_mol": -102.2, "centre": "Ga6", "centre's_charge": 1.44, "centre's_neighbours": [{"atoms": "Ga6–N5", "group": "NH₂(Ga), which leaves", "length_ang": 1.944, "bond_order": 0.55, "charge": -0.96, "hydrogen_bonds_accepted": 0}, {"atoms": "Ga6–O7", "group": "OH", "length_ang": 1.83, "bond_order": 0.69, "charge": -0.91, "hydrogen_bonds_accepted": 1, "angle_from_the_leaving_atom": 117}, {"atoms": "Ga6–F9", "group": "F", "length_ang": 1.828, "bond_order": 0.57, "charge": -0.64, "hydrogen_bonds_accepted": 0, "angle_from_the_leaving_atom": 107}, {"atoms": "Ga6–F10", "group": "F", "length_ang": 1.836, "bond_order": 0.54, "charge": -0.61, "hydrogen_bonds_accepted": 1, "angle_from_the_leaving_atom": 108}]}, {"point": "saddle 2", "what": "Between the two ends of its descents, Ga6–N5 breaks.", "unstable_mode_per_cm": "151i", "that_mode_mostly_changes": ["N5–Ga6"], "free_energy_at_25_C_kJ_per_mol": {"ωB97M-V": 43.3, "PBE0-D3(BJ)": 44.9, "r²SCAN-D4": 34.7, "LC-ωPBE-D3(BJ)": 56.4, "ωB97M-V in C-PCM": 18.0}, "energy_without_thermal_terms_by_ωB97M-V_kJ_per_mol": -44.4, "centre": "Ga6", "centre's_charge": 1.41, "centre's_neighbours": [{"atoms": "Ga6–N5", "group": "NH₂(Ga), which leaves", "length_ang": 2.946, "bond_order": 0.11, "charge": -0.99, "hydrogen_bonds_accepted": 1}, {"atoms": "Ga6–O7", "group": "OH", "length_ang": 1.845, "bond_order": 0.65, "charge": -0.9, "hydrogen_bonds_accepted": 1, "angle_from_the_leaving_atom": 72}, {"atoms": "Ga6–O8", "group": "OH", "length_ang": 1.867, "bond_order": 0.58, "charge": -0.85, "hydrogen_bonds_accepted": 2, "angle_from_the_leaving_atom": 81}, {"atoms": "Ga6–F9", "group": "F", "length_ang": 1.829, "bond_order": 0.56, "charge": -0.65, "hydrogen_bonds_accepted": 0, "angle_from_the_leaving_atom": 80}, {"atoms": "Ga6–F10", "group": "F", "length_ang": 1.846, "bond_order": 0.54, "charge": -0.66, "hydrogen_bonds_accepted": 0, "angle_from_the_leaving_atom": 175}]}, {"point": "the products' complex", "molecules": "GaH₆NO₃ + GaH₂O₂F₂⁻ + 3 H₂O", "free_energy_at_25_C_kJ_per_mol": {"ωB97M-V": -26.0, "PBE0-D3(BJ)": -25.5, "r²SCAN-D4": -33.8, "LC-ωPBE-D3(BJ)": -17.1, "ωB97M-V in C-PCM": -40.1}, "energy_without_thermal_terms_by_ωB97M-V_kJ_per_mol": -112.2, "centre": "Ga6", "centre's_charge": 1.45, "centre's_neighbours": [{"atoms": "Ga6–N5", "group": "NH₃(Ga), which leaves", "length_ang": 3.769, "bond_order": 0, "charge": -0.79, "hydrogen_bonds_accepted": 0}, {"atoms": "Ga6–O7", "group": "OH", "length_ang": 1.839, "bond_order": 0.66, "charge": -0.91, "hydrogen_bonds_accepted": 1}, {"atoms": "Ga6–O8", "group": "OH", "length_ang": 1.846, "bond_order": 0.63, "charge": -0.87, "hydrogen_bonds_accepted": 2}, {"atoms": "Ga6–F9", "group": "F", "length_ang": 1.825, "bond_order": 0.57, "charge": -0.64, "hydrogen_bonds_accepted": 0}, {"atoms": "Ga6–F10", "group": "F", "length_ang": 1.838, "bond_order": 0.53, "charge": -0.62, "hydrogen_bonds_accepted": 1}], "imaginary_modes_counted_as_real_per_cm": ["12i"]}], "barrier": {"at_25_C_kJ_per_mol": {"ωB97M-V": 51.9, "PBE0-D3(BJ)": 54.5, "r²SCAN-D4": 51.5, "LC-ωPBE-D3(BJ)": 56.4, "ωB97M-V in C-PCM": 39.7}, "range_over_the_methods_kJ_per_mol": 16.7, "that_range_as_percent_of_ωB97M-V's_barrier": 32, "by_ωB97M-V_it_runs": "from intermediate 1 to saddle 2", "its_parts_by_ωB97M-V_kJ_per_mol": {"energy_in_a_vacuum": 69.1, "the_continuum": -11.4, "zero_point_energy": -6.5, "thermal_enthalpy": -0.8, "minus_T_times_entropy": 1.4}, "the_same_rise_by_the_structures'_B3LYP-D4_kJ_per_mol": 54.6}, "rates": [{"celsius": 25, "barrier_by_ωB97M-V_kJ_per_mol": 51.9, "log10_of_the_rate_per_second_with_1_mol_per_L_of_etchant": {"ωB97M-V": 3.7, "PBE0-D3(BJ)": 3.2, "r²SCAN-D4": 3.8, "LC-ωPBE-D3(BJ)": 2.9, "ωB97M-V in C-PCM": 5.8}}, {"celsius": 80, "barrier_by_ωB97M-V_kJ_per_mol": 56.7, "log10_of_the_rate_per_second_with_1_mol_per_L_of_etchant": {"ωB97M-V": 4.5, "PBE0-D3(BJ)": 4.2, "r²SCAN-D4": 5.2, "LC-ωPBE-D3(BJ)": 2.5, "ωB97M-V in C-PCM": 7.0}}], "net_reaction": {"about": "That bond's reaction with the neutral reagent, between separate molecules in the continuum with no explicit water, each at 1 mol/L but for water, which is pure. The form of [OH][Ga]([OH])(<-[OH2])[NH][Ga]([OH])(<-[OH2])[F] that is used has NH₂(Ga)(Ga) and OH(Ga) in place of the named form's NH(Ga)(Ga) and OH₂(Ga), since none was found that is clearly lower by ωB97M-V. The form of [NH2][Ga]([OH])([OH])<-[OH2] that is used has NH₃(Ga) and OH(Ga) in place of the named form's NH₂(Ga) and OH₂(Ga), since none was found that is clearly lower by ωB97M-V. Against eight measured equilibria, ωB97M-V's net reactions are 28 kJ/mol (109%) too favourable for the four in which HF replaces a borate's OH, and 6 (47%) off on average for the rest. Against the NBS tables (Wagman et al., J. Phys. Chem. Ref. Data 11, Suppl. 2, 1982), ωB97M-V in SMD hydrates a lone HF 14 kJ/mol (43%) too weakly, and a water 4 kJ/mol (16%) too strongly, which by itself makes the side with HF too high.", "smiles": "F + [OH][Ga]([OH])(<-[OH2])[NH][Ga]([OH])(<-[OH2])[F] >> [NH2][Ga]([OH])([OH])<-[OH2] + [OH][Ga](<-[OH2])([F])[F]", "free_energy_at_25_C_kJ_per_mol": {"ωB97M-V": -39.4, "PBE0-D3(BJ)": -31.8, "r²SCAN-D4": -38.1, "LC-ωPBE-D3(BJ)": -36.3, "CCSD(T)": -38.4, "ωB97M-V in C-PCM": -31.4}, "energy_without_thermal_terms_by_ωB97M-V_kJ_per_mol": -25.8}, "starts_in_the_search": 10983, "series": ["M(OH)F(H₂O)–NHM(OH)₂(H₂O), in which what changes is the element M", "Ga(OH)F(H₂O)–NHGa(OH)₂(H₂O) with each etchant"], "structures_ang": {"the separate cluster": ["O -1.006 2.679 -1.173", "Ga -0.917 1.040 -0.368", "O -2.308 0.341 0.593", "O -0.546 -0.262 -1.807", "N 0.690 0.874 0.736", "Ga 1.418 -0.942 0.970", "O 1.210 -1.701 -0.728", "O 0.675 -1.863 2.370", "F 3.200 -0.784 1.328", "H -1.899 2.882 -1.491", "H -3.154 0.422 0.128", "H -0.225 0.135 -2.634", "H 0.174 -0.942 -1.479", "H 1.424 1.472 0.338", "H 1.056 -2.658 -0.704", "H 0.492 1.266 1.664", "H -0.283 -1.960 2.257"], "the reactants' complex": ["O 1.718 -2.431 1.021", "Ga 1.144 -0.698 0.752", "O 2.187 0.719 1.291", "O -0.557 -0.573 1.646", "N 0.855 -0.539 -1.174", "Ga -0.531 0.657 -1.905", "O 0.050 2.413 -1.947", "O -2.127 0.588 -1.000", "F -0.741 0.053 -3.630", "F -2.226 -1.766 0.345", "O -1.561 1.845 1.371", "O 0.818 3.020 0.605", "O -0.457 -3.682 -0.300", "H 1.802 -2.653 1.960", "H 2.399 0.685 2.236", "H -0.910 0.373 1.667", "H -1.296 -1.122 1.131", "H 1.746 -0.274 -1.609", "H 0.743 2.547 -2.610", "H -2.251 -0.299 -0.587", "H 0.653 -1.485 -1.521", "H -1.874 1.525 0.486", "H -0.747 2.366 1.160", "H 0.610 2.857 -0.349", "H 1.364 2.241 0.872", "H -1.145 -3.004 -0.098", "H 0.335 -3.363 0.186"], "saddle 1": ["O 1.821 -2.349 1.171", "Ga 1.230 -0.627 0.898", "O 2.242 0.791 1.483", "O -0.553 -0.527 1.657", "N 0.923 -0.412 -1.014", "Ga -0.694 0.481 -1.705", "O -1.039 -0.335 -3.324", "O -2.183 1.128 -0.807", "F 0.129 2.143 -2.019", "F -1.713 -1.477 -0.299", "O -1.299 1.993 1.575", "O 1.040 3.032 0.443", "O -0.154 -3.643 -0.386", "H 1.883 -2.577 2.111", "H 2.331 0.823 2.447", "H -0.843 0.441 1.737", "H -1.154 -0.945 0.922", "H 1.723 0.083 -1.424", "H -1.904 -0.071 -3.671", "H -2.644 0.330 -0.496", "H 0.937 -1.350 -1.428", "H -1.723 1.782 0.697", "H -0.476 2.463 1.301", "H 0.774 2.762 -0.461", "H 1.551 2.264 0.798", "H -0.776 -2.875 -0.399", "H 0.575 -3.329 0.192"], "intermediate 1": ["O 1.429 -2.171 -0.964", "Ga 1.269 -0.337 -0.702", "O 2.815 0.670 -0.946", "O -0.079 0.446 -1.706", "N 0.967 -0.168 1.248", "Ga -0.818 -0.287 2.011", "O -2.165 0.547 1.095", "O 1.979 3.001 0.353", "F -0.712 0.296 3.740", "F -1.248 -2.065 2.171", "O -1.008 -3.225 -0.315", "O -0.768 2.586 -0.292", "O -2.465 -0.999 -1.196", "H 1.656 -2.388 -1.880", "H 3.010 0.815 -1.883", "H -0.904 -0.085 -1.661", "H -0.527 1.838 -0.916", "H 1.557 -0.863 1.721", "H -1.813 1.358 0.668", "H 2.353 2.231 -0.136", "H 1.351 0.745 1.519", "H -1.102 -2.948 0.619", "H -0.107 -2.898 -0.571", "H 1.017 2.950 0.165", "H -1.207 3.255 -0.837", "H -2.012 -1.837 -0.943", "H -2.465 -0.470 -0.362"], "saddle 2": ["O -1.922 0.829 -1.922", "Ga -0.187 0.868 -1.260", "O 0.850 2.304 -1.825", "O -0.424 1.277 0.665", "N 0.714 -0.780 -1.335", "Ga 1.607 -1.608 1.347", "O -0.060 -2.341 1.053", "O 1.794 0.241 1.520", "F 2.967 -2.285 0.328", "F 2.046 -2.237 3.027", "O -2.031 -0.531 1.688", "O 3.176 1.678 -0.430", "O -3.576 -0.802 -0.573", "H -2.302 1.718 -1.987", "H 0.473 3.156 -1.558", "H 1.688 -0.672 -1.625", "H -1.113 0.663 1.080", "H 0.290 -1.436 -1.993", "H -0.212 -2.151 0.110", "H 2.104 0.480 2.407", "H 0.443 0.983 1.100", "H -2.671 -0.674 0.949", "H -1.353 -1.244 1.567", "H 2.408 1.988 -0.965", "H 2.753 1.139 0.275", "H -4.452 -0.389 -0.539", "H -3.011 -0.175 -1.104"], "the products' complex": ["O 1.743 -1.379 2.345", "Ga 1.103 -1.028 0.638", "O 2.078 -1.753 -0.767", "O -0.710 -1.373 0.578", "N 1.437 0.926 0.450", "Ga -1.543 1.420 -1.803", "O 0.234 1.862 -1.972", "O -1.787 -0.410 -1.797", "F -2.611 2.209 -3.055", "F -2.073 2.194 -0.222", "O 0.456 0.691 3.734", "O -1.798 0.634 2.047", "O 0.472 -1.517 -3.020", "H 1.467 -2.251 2.665", "H 2.241 -2.699 -0.639", "H 0.999 1.437 1.223", "H -1.102 -1.115 -0.288", "H 1.047 1.302 -0.441", "H 0.658 1.332 -2.665", "H -2.693 -0.683 -2.008", "H 2.437 1.144 0.473", "H -0.346 0.763 3.170", "H 0.947 -0.065 3.337", "H -1.911 1.299 1.339", "H -1.445 -0.154 1.555", "H -0.364 -1.167 -2.641", "H 1.064 -1.618 -2.237"]}, "run_times": ["search by a learned potential (OrbMol-v2) plus a model of solvation (27 atoms): 614 s on 32 vCPUs (Intel Xeon).", "convergence of saddles, with the descents to their ends, by B3LYP-D4 in C-PCM water, in PySCF, 2 runs (27 atoms): 809 to 1,060 s each on 16 vCPUs (AMD EPYC, Intel Xeon).", "relaxation of the lowest candidates by B3LYP-D4 in C-PCM water, in PySCF, 4 runs (27 atoms): 227 to 573 s each on 16 vCPUs (AMD EPYC, Intel Xeon).", "search by a learned potential (OrbMol-v2) plus a model of solvation, 10 runs (10 to 27 atoms): 32 to 751 s each on 16 vCPUs (AMD EPYC, Intel Xeon).", "vibrations by B3LYP-D4 in C-PCM water, in PySCF, 5 runs (27 atoms): 570 to 1,058 s each on 32 vCPUs (AMD EPYC, Intel Xeon).", "def2-TZVPD single points in PySCF, in four functionals in SMD water, and in ωB97M-V also in C-PCM and a vacuum, 6 runs (27 atoms): 698 to 835 s each on 8 vCPUs (AMD EPYC, Intel Xeon).", "relaxation of the lowest candidates by B3LYP-D4 in C-PCM water, in PySCF (17 atoms): 261 s on 8 vCPUs (Intel Xeon).", "vibrations by B3LYP-D4 in C-PCM water, in PySCF (17 atoms): 430 s on 16 vCPUs (AMD EPYC).", "relaxation of the lowest candidates by B3LYP-D4 in C-PCM water, in PySCF, 5 runs (2 to 11 atoms): 12 to 157 s each on 4 vCPUs (AMD EPYC, Intel Xeon).", "vibrations by B3LYP-D4 in C-PCM water, in PySCF, 4 runs (2 to 11 atoms): 7 to 186 s each on 4 vCPUs (AMD EPYC, Intel Xeon).", "search by a learned potential (OrbMol-v2) plus a model of solvation, 2 runs (2 to 8 atoms): 11 to 167 s each on 4 vCPUs (AMD EPYC).", "def2-TZVPD single points in PySCF, in four functionals in SMD water, and in ωB97M-V also in C-PCM and a vacuum, 5 runs (2 to 17 atoms): 11 to 381 s each on 4 vCPUs (AMD EPYC, Intel Xeon)."]}